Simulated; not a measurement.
{"formula": "Pd5CuZn4", "space_group": "P4/mmm", "property": "optical response and colour of a metal", "method": {"name": "r²SCAN", "program": "dft", "known_error": "In our tests on 21 metals, its reflectance near 633 nm missed the measured one by 4 percentage points in the median, but by 19 to 28 in copper, TiN and AuAl₂, and in an earlier test by 38 in VN."}, "notes": ["The spectrum is that of independent particles, without local fields or spin–orbit coupling. The free electrons' damping isn't calculated, but taken as 0.1 eV. The transitions between bands are smeared by 0.1 eV, and their lifetimes, which would smooth peaks and dips, are left out.", "A reflectance is a flat surface's at normal incidence, and the colour is that of its mirror reflection in daylight. They and ε are means over polarisations. The film is free-standing and has that mean ε, and the sunlight is AM1.5G. The sphere is far smaller than the wavelength, and a value for a range is a mean over photon energy.", "The lowest plasmon is taken as the first energy at which ε₁ rises through zero with an ε₂ under 2, or under 5 if that zero is sharp."], "values": {"unscreened_plasma_energy_of_free_electrons_eV": 6.34, "least_unscreened_plasma_energy_over_polarisations_eV": 5.41, "polarisation_of_plasmon_and_onset": "across c", "lowest_plasmon_eV": null, "interband_onset_eV": null, "reflectance_percent": {"450 nm": 51, "550 nm": 56, "633 nm": 64, "650 nm": 65}, "permittivity_at_633_nm": {"ε1": -8.5, "ε2": 13}, "interband_ε2": {"0.5 eV": 32, "0.75 eV": 28, "1 eV": 21, "1.25 eV": 19, "1.5 eV": 16, "2 eV": 12, "3 eV": 8.6, "5 eV": 6.2}, "plasmonic_quality_−ε1/ε2_at_633_nm": 0.67, "colour_CIELAB": {"L*": 80, "a*": 3, "b*": 6, "C*": 7}, "sunlight_absorbed_by_an_opaque_piece_percent": 33, "daylight_through_a_10_nm_film_percent": 35, "width_of_hyperbolic_range_eV": 0.0, "absorption_of_a_small_sphere_in_water_um2_per_um3": {"400 to 700 nm": 24, "700 to 1350 nm": 5.0}, "mean_interband_ε2_from_800_to_2500_nm": 23}, "structure": {"cell": {"a": 3.064, "c": 14.655}, "sites": [["Pd", "1a", 0, 0, 0], ["Pd", "2g", 0, 0, 0.2011], ["Pd", "2g", 0, 0, 0.4011], ["Cu", "1d", 0.5, 0.5, 0.5], ["Zn", "2h", 0.5, 0.5, 0.1009], ["Zn", "2h", 0.5, 0.5, 0.3045]], "relaxed_in": "r²SCAN", "starting_structure": "a calculated one from the Alexandria database"}, "ground_state": {"method": "r²SCAN", "program": "dft", "energy_above_hull_meV_per_atom": 12, "magnetic_order": "none"}, "notes_on_the_results": {"notes": ["The free electrons' plasma energy is 6.34 eV (6.8 across c and 5.4 along c). The plasmon is given for light polarised across c, where the crystal conducts best. That polarisation's ε₁ first rises through zero at 4.19 eV, but with an ε₂ of 5.2 that is too damped to count as a plasmon. That polarisation has no plasmon up to 24 eV.", "Up to 8 eV, the mean ε₂ of the transitions between bands has a local peak of 6.5 at 4.8 eV. For light polarised across c, the ε₂ of the transitions between bands is already over 1 at 0.3 eV, the lowest energy that is looked at, so no onset is given.", "At 633 nm, depending on the polarisation, it reflects 65% across c and 61% along c, a contrast of 4 points.", "Between 0.5 and 5 eV, a small sphere of it in water absorbs with its most prominent peak at 3.96 eV, where its cross-section for each volume is 64 μm² per μm³ and ε is −1.4 + 5.6i for the polarisation that absorbs most. The sphere's plasmon needs ε₁ near −3.5 and a small ε₂.", "From 4.96 eV to 5.29 eV, ε₁ is negative for one polarisation and positive for another, and that is the widest of several such stretches. But to count as hyperbolic it has to be larger in size than ε₂ in both, and no such range is 0.05 eV wide. Within that stretch it comes nearest at 5.25 eV, where ε is −0.31 + 5.7i across c and 0.46 + 6.7i along c."]}, "run_times": {"this_property": ["r²SCAN single point with independent-particle optics (10 atoms, 392 k-points, 152 bands, k·p interpolation between the k-points): 3.0 min on 4 vCPUs (AMD EPYC)."]}}